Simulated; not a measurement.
{"formula": "ZrVSi", "space_group": "P4/nmm", "property": "electric field gradients and quadrupole couplings", "method": {"name": "r²SCAN", "program": "dft", "known_error": "In our tests on 74 crystals, none a known magnet or with a U, 83 quadrupole couplings lay typically 10% from the measured ones, but small ones can be far off, and in four salts with nearly degenerate d orbitals Fe's Mössbauer splittings were mostly 1.6 to 3 times too large."}, "notes": ["The gradients are those of the magnetic state, whose order, uneven filling of the orbitals or slight distortion can give a site a gradient or an asymmetry that the structure's symmetry forbids."], "caution": "Some of these results are doubtful; see the notes after them.", "structure": {"origin_choice": 2, "cell": {"a": 3.678, "c": 7.233}, "sites": [["Zr", "2c", 0.25, 0.25, 0.3591], ["V", "2a", 0.75, 0.25, 0], ["Si", "2c", 0.25, 0.25, 0.756]], "relaxed_in": "r²SCAN", "starting_structure": "a measured one from the Crystallography Open Database"}, "values": {"sites": null}, "ground_state": {"method": "r²SCAN", "program": "dft", "energy_above_hull_meV_per_atom": 0, "magnetic_order": "antiferromagnetic", "kind_of_order_is_decided_in_this_method": false}, "notes_on_the_results": {"notes": ["The gradients are for atoms at rest. Vzz is the tensor's principal value of largest size, in 10²¹ V/m², and η its asymmetry. C_Q is the size of eQVzz/h, for ⁵¹V, which has spin 7/2 and Q = −52 mb (Stone, IAEA, INDC(NDS)-0833, 2021). None is given as a value, since a gradient at V didn't settle.", "The gradient at V didn't settle, since its Vzz of about −0.02 changes by 0.06 on a coarser mesh of k-points.", "Vzz at other sites: Zr −3.18, Si −0.56.", "At another element's site that isn't called unsure, a coarser mesh of k-points may change the gradient by up to a quarter, or by 0.04 × 10²¹ V/m² where it is small.", "The remaining notes are on the crystal's structure and ground state.", "The magnetic order is undecided, since the lowest states are too close to rank with confidence. Only some starts reach its moments, and DFT often gives such a metal moments that the real one lacks, so this one's may not be real."]}, "run_times": {"this_property": ["r²SCAN single point with electric field gradients, 2 runs (12 atoms, spin-polarised): 21 s (484 k-points) and 37 s (972 k-points) on 16 vCPUs."]}}